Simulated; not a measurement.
{"formula": "Ca2Rh2AsP", "space_group": "Pmc2_1", "property": "Bader charges", "method": {"name": "r²SCAN, with Bader's analysis of the density", "program": "our DFT code", "known_error": "In our tests on over 100 crystals, our DFT code's and VASP's mean charges of an element differed by 0.01 e in the median, and by about 0.3 e at most, in perchlorates, where our DFT code's match a calculation with all the electrons."}, "notes": ["A Bader charge is not an oxidation state: in a salt it's usually smaller, and in an alloy it also counts how the atoms share the space.", "Our own script averages the atoms' charges, and gives any maximum of the density on a bond between two like atoms of a non-metal or metalloid to those atoms.", "Electrons between the atoms, as in an electride, count as an atom's unless the density has a maximum there."], "values": {"mean_charges_e": {"Ca": 1.43, "Rh": -0.71, "As": -0.97, "P": -0.46}, "mean_basin_volumes_Å3": {"Ca": 13.5, "Rh": 23.7, "As": 25.4, "P": 20.4}}, "structure": {"cell": {"a": 4.337, "b": 8.231, "c": 6.737}, "sites": [["Ca", "2a", 0, 0.0995, 0], ["Ca", "2a", 0, 0.3715, 0.4552], ["Rh", "2b", 0.5, 0.1611, 0.6966], ["Rh", "2b", 0.5, 0.3528, 0.0778], ["As", "2b", 0.5, 0.125, 0.3288], ["P", "2b", 0.5, 0.4219, 0.7599]], "relaxed_in": "r²SCAN", "starting_structure": "a calculated one, made by putting other elements into a structure from the Materials Project or the Crystallography Open Database and relaxing it with the learned potential PET-OMat"}, "ground_state": {"method": "r²SCAN", "program": "our DFT code", "energy_above_hull_meV_per_atom": 50, "magnetic_order": "none"}, "run_times": {"this_property": ["Our DFT code, r²SCAN single point with Bader charges (12 atoms, 360 k-points): 56 s on 4 vCPUs (AMD EPYC)."]}}